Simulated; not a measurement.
{"formula": "FeIr3", "space_group": "I4/mmm", "property": "surface energy and work function", "of": {"face": "(1 1 2)", "termination": "FeIr3, with FeIr3 at 2.20 Å beneath it as cut"}, "method": {"name": "r²SCAN on a slab", "program": "dft", "known_error": "In our r²SCAN tests on four faces of Fe and Ni, work functions were 0.25 to 1.0 eV too low, and Fe's mean surface energy matched measurement; other magnets' are untested."}, "notes": ["The slab was started in the crystal's magnetic order, and no other was tried at the face.", "The surface stress is rough: in our test on one face of a metal, it went from 0.8 to 1.9 N/m with the mesh and the thickness.", "The moments are sizes, for each element's outermost atoms, however deep those lie. Each is within a sphere whose radius is about 0.4 of its atom's shortest bond, so a change in that bond at the face changes the value by that alone.", "The cut breaks 23.9 Fe–Ir (2.69 to 2.70 Å) and 23.9 Ir–Ir (2.69 to 2.70 Å) bonds per nm², for the two new faces together.", "The slab is bare and stoichiometric. A learned potential (PET-OMat) chose its cut and starting positions, from which r²SCAN relaxed it. A reconstruction may have been missed, and no other thickness was tried.", "The values leave out spin–orbit coupling.", "The remaining notes are on the crystal's structure and ground state.", "r²SCAN puts the magnetic metals Cr, Fe and Co too low in energy beside many of their compounds, so one that has been made can seem unstable, most of all where that element is among its competing phases.", "r²SCAN can give a metal moments that are too large, or that the real one lacks, and can choose the wrong order."], "caution": "The crystal's structure or ground state is in some doubt; see the notes after the results.", "structure": {"cell": {"a": 3.813, "c": 7.587}, "sites": [["Fe", "2a", 0, 0, 0], ["Ir", "2b", 0, 0, 0.5], ["Ir", "4d", 0, 0.5, 0.25]], "relaxed_in": "r²SCAN", "starting_structure": "a calculated one from the Materials Project", "slab": {"atoms": 20, "thickness_A": 11.0, "surface_cell": {"a": 4.65, "b": 5.39, "gamma": 90.0}}}, "values": {"surface_energy_J_per_m2": 2.38, "work_function_eV": 5.23, "tensile_surface_stress_averaged_over_directions_N_per_m": 3.8, "outer_atoms_move_out_from_slab_middle_A": {"Ir": -0.06, "Fe": 0.0}, "moment_within_spheres_of_topmost_atoms_μB": {"Fe": 3.37}, "their_moment_within_spheres_in_the_crystal_μB": {"Fe": 3.22}}, "ground_state": {"method": "r²SCAN", "program": "dft", "energy_above_hull_meV_per_atom": 16, "magnetic_order": "ferromagnetic"}, "notes_on_the_results": {"notes": ["The remaining notes are on the crystal's structure and ground state.", "A non-collinear magnetic order, of which none was calculated, is likely to be lower."]}, "run_times": {"this_property": ["The learned potential PET-OMat, first guess at the structure, which DFT may not use (4 atoms): 9 s on 4 vCPUs (AMD EPYC).", "The learned potential PET-OMat, screening and relaxations of candidate slabs, 3 runs (at most 96 atoms): from 24 s (1 face) to 86 s (13 faces) on 16 vCPUs (AMD EPYC), summing to 2.2 min.", "r²SCAN relaxation in a fixed cell, 4 runs (spin-polarised, cell with vacuum): from 21 s (12 atoms, 100 k-points, 4 steps) to 91 s (24 atoms, 48 k-points, 5 steps) on 16 vCPUs (AMD EPYC), summing to 3.1 min.", "r²SCAN single point, 5 runs (spin-polarised): from 21 s (12 atoms, 225 k-points, cell with vacuum) to 1.7 min (24 atoms, 96 k-points, cell with vacuum) on 16 vCPUs (AMD EPYC), summing to 4.6 min.", "r²SCAN single point, 3 runs (4 atoms, spin-polarised): from 72 s (4,050 k-points) to 2.0 min (3,960 k-points) on 4 vCPUs (AMD EPYC), summing to 4.5 min.", "Together these used 3.0 vCPU-hours.", "These runs were for 4 cuts of its faces together."]}}